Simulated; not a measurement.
{"formula": "Ba2AuZn5", "space_group": "Cmcm", "property": "orbital make-up of the electronic states", "method": {"name": "r²SCAN, with Löwdin's projections of the states", "program": "our DFT code", "known_error": "In our tests on 61 crystals, our DFT code and VASP agreed within 0.05 eV on a centre and 1 point on a share nine times in ten, but another choice of orbitals often changes a share by 10 to 60% of itself, and typically moves a centre by 0.1 eV, or by 0.3 for an early metal's d and 0.7 for a metal's p."}, "notes": ["Our DFT code projects the states on free atoms' orbitals, made orthogonal by Löwdin's method, and our own script averages over energy, so counts and shares are approximate.", "A shell's centre is the mean energy of the middle 80% of its filled states, over all its element's atoms, and its marks are the means around their 10% and 90% points. Its count includes its share of the bonds, so a formally empty shell has one too.", "In our tests against measurement (in arXiv:1505.05245 and arXiv:2007.11150), r²SCAN put the d states of Zn and Cd 1.6 to 3.2 eV too high.", "Energies are from the Fermi level, and states are counted down to −12 eV, or −17 for Ba 5p and Zn 3d. A shell may have gaps between its marks, so its centre is a mean and needn't be a level. Weight in a distant band can pull a mark far out, and the centre too.", "Densities of states are of both spins, and are converged to about 5%, except beside narrow peaks and in dips. Those at the Fermi level are averaged over about 0.1 eV, so beside a steep edge they take in its tail.", "The empty d shell of Ba is projected on for the shares, and not for the counts.", "The d shell of Ba is wide enough to take in part of the neighbours' states, so its weight at the Fermi level can be too high.", "These states are calculated without spin–orbit coupling, which would split Au 5d and Ba 5p."], "caution": "Some of these results are doubtful; see the notes after them.", "structure": {"cell": {"a": 4.573, "b": 17.2, "c": 9.598}, "sites": [["Ba", "4a", 0, 0, 0], ["Ba", "4c", 0, 0.1903, 0.25], ["Au", "4c", 0, 0.5499, 0.25], ["Zn", "4c", 0, 0.3936, 0.25], ["Zn", "8f", 0, 0.1849, 0.6182], ["Zn", "8f", 0, 0.3387, 0.5024]], "relaxed_in": "r²SCAN", "starting_structure": "a calculated one from the Alexandria database"}, "values": {"filled_shells": {"Ba 5p": {"electrons_per_atom": 6.0, "centre_eV": -13.76, "lower_mark_eV": -14.1, "upper_mark_eV": -13.3}, "Au 5d": {"electrons_per_atom": 9.8, "centre_eV": -4.55, "lower_mark_eV": -4.9, "upper_mark_eV": -4.2}, "Zn 3d": {"electrons_per_atom": 10.0, "centre_eV": -7.37, "lower_mark_eV": -7.8, "upper_mark_eV": -7.0}}, "states_at_the_fermi_level_per_eV_per_atom": 0.53, "mean_states_per_eV_per_atom_in_ranges_from_the_fermi_level": {"−1.5 to 0 eV": 0.41, "−0.3 to 0 eV": 0.52, "0 to 0.3 eV": 0.52, "0 to 1.5 eV": 0.52}, "shares_at_the_fermi_level_percent": {"Ba 5d": 44, "Au 5d": 1, "Zn 3d": 1, "the rest": 55}, "states_at_the_fermi_level_per_eV_per_atom_of_its_element": {"Ba 5d": 0.93, "Au 5d": 0.037, "Zn 3d": 0.005}}, "ground_state": {"method": "r²SCAN", "program": "our DFT code", "energy_above_hull_meV_per_atom": 78, "magnetic_order": "none"}, "notes_on_the_results": {"notes": ["Within 1.5 eV of the Fermi level the density of states, per eV and atom and averaged over about 0.1 eV, is highest (0.63) at +1.30 eV. Within 1.5 eV of the Fermi level it is lowest (0.26) at −0.85 eV.", "The rest of the states lies in shells that aren't named, such as most elements' outer s, or in no orbital, as between the atoms. At the Fermi level it is so large that the named shells are a poor description. Most metals' empty p shells aren't projected on, so their neighbours' counts and shares take in part of that weight."]}, "run_times": {"this_property": ["Our DFT code, r²SCAN single point with density of states, 2 runs (16 atoms, 256 k-points, 1,575-point k-mesh for the density of states): 73 to 79 s each on 16 vCPUs (AMD EPYC).", "Of these, the runs added for the analysis of the shells (methods run: r²SCAN) used 21 vCPU-minutes.", "Of these, the runs added for the analysis of the Fermi level (methods run: r²SCAN) used 19 vCPU-minutes.", "A calculation may also rest on runs that weren't added for it."]}}